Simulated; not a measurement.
{"formula": "BaY2Rh9", "space_group": "R-3m", "property": "relaxed structure and formation energy", "method": {"name": "r²SCAN", "program": "dft", "known_error": "On alloys and other crystals with few anions or none in our tests, it missed measured formation enthalpies by 0.05 eV per atom and volumes by 1.5% on average. Its competing phases and elements may have used any of our builds. Put on one zero, their energies agreed within 0.13 meV per atom in nine of ten, but about one magnetic run in fifty ended in another state."}, "notes": ["A learned potential took the relaxation's first steps, and DFT finished it. No distortion of lower symmetry was looked for, except any that an order of spins or orbitals brings, so the crystal may be unstable against one.", "In our tests the cohesive energies of 22 transition metals missed by 0.4 eV per atom on average, and a compound carries its elements' errors in proportion.", "The states at the Fermi level are averaged over about 0.1 eV.", "A label such as Rh1 counts that element's sites, in the structure's order.", "The formation energy is relative to bcc Ba, hcp Y (ferromagnetic in r²SCAN, unlike the real metal; the moments lower that metal by about 40 meV per Y atom) and fcc Rh.", "Our list of phases has no other structure of this formula, so none was compared."], "structure": {"cell": {"a": 5.312, "c": 26.031}, "sites": [["Ba", "3a", 0, 0, 0], ["Y", "6c", 0, 0, 0.1389], ["Rh", "3b", 0, 0, 0.5], ["Rh", "6c", 0, 0, 0.3327], ["Rh", "18h", 0.1667, 0.8333, 0.2493]], "relaxed_in": "r²SCAN", "before_relaxation": {"source": "a guess, made by putting other elements into a known structure and scaling its cell", "space_group": "R-3m", "cell": {"a": 5.351, "c": 26.329}, "sites": [["Ba", "3a", 0, 0, 0], ["Y", "6c", 0, 0, 0.1388], ["Rh", "3b", 0, 0, 0.5], ["Rh", "6c", 0, 0, 0.3328], ["Rh", "18h", 0.1665, 0.8335, 0.25]]}}, "values": {"formation_energy_eV_per_atom": -0.42, "energy_above_hull_meV_per_atom": 27, "cohesive_energy_eV_per_atom": 5.36, "band_gap_eV": 0.0, "states_at_fermi_level_per_eV_per_atom": 0.97, "unenhanced_sommerfeld_coefficient_mJ_per_K2_per_mol_of_atoms": 2.28, "density_g_per_cm3": 9.72, "volume_Å3_per_atom": 17.67, "magnetic_order": "none", "dimensions_of_bonding": 3, "is_polar": false, "nearest_neighbours_Å": {"Rh–Rh": 2.64, "Y–Rh": 3.02, "Ba–Rh": 3.07}, "neighbours": {"Ba": "18 Rh (6 at 3.07 and 12 at 3.44 Å) and 2 Y at 3.62 Å", "Y": "12 Rh (6 at 3.02, 3 at 3.15 and 3 at 3.26 Å), 3 Y at 3.39 Å and 1 Ba at 3.62 Å", "Rh1": "6 Rh at 2.64 Å and 6 Y at 3.15 Å [icosahedron]", "Rh2": "9 Rh (3 at 2.66, 3 at 2.68 and 3 at 3.07 Å) and 3 Ba at 3.07 Å", "Rh3": "7 Rh (1 at 2.64, 5 at 2.66 and 1 at 2.68 Å), 3 Y (2 at 3.02 and 1 at 3.26 Å) and 2 Ba at 3.44 Å [icosahedron]"}, "lowest_mixture_of_other_formulas": [{"formula": "YRh3", "space_group": "P6_3/mmc", "share_of_atoms": 0.667, "formation_energy_eV_per_atom": -0.598, "structure_is_from": "the Materials Project"}, {"formula": "BaRh2", "space_group": "P4_332", "share_of_atoms": 0.25, "formation_energy_eV_per_atom": -0.195, "structure_is_from": "our own calculations"}, {"formula": "Rh", "share_of_atoms": 0.083}], "energy_above_that_mixture_meV_per_atom": 27}, "notes_on_the_results": {"notes": ["The hull is built from a list of measured and predicted phases of these elements, in the same method. Most of those were relaxed by a learned potential and then loosely by DFT, which in a few left the potential's cell as it was. Where a further search of such a phase's structure and magnetic order ended lower and lowers the hull, that result counts.", "No lower state came from starting with parallel or opposed spins."]}, "run_times": {"relaxation_and_ground_state": ["The learned potential PET-MAD, first guess at the structure, which DFT may not use (12 atoms): 11 s on 4 vCPUs (AMD EPYC).", "r²SCAN single point, 13 runs (12 atoms): from 10 s (196 k-points, light settings) to 32 s (196 k-points, spin-polarised, light settings) on 4 vCPUs, summing to 4.3 min.", "r²SCAN single point, 4 runs (spin-polarised, light settings): from 17 s (24 atoms, 98 k-points) to 27 s (24 atoms, 100 k-points) on 16 vCPUs (AMD EPYC), summing to 86 s.", "r²SCAN relaxation (12 atoms, 196 k-points, 5 steps): 9 s on 16 vCPUs (AMD EPYC).", "r²SCAN single point with band energies (12 atoms, 256 k-points, bands at 150 k-points): 15 s on 16 vCPUs (AMD EPYC).", "Together these used 47 vCPU-minutes."]}}